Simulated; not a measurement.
{"formula": "CdIn4As4S", "space_group": "R3m", "property": "point defect", "of": {"defect": "C on As's site", "site": ["As", "3a", 0, 0, 0.7481]}, "method": {"name": "HSE06 supercell at one k-point, with the atoms held where r²SCAN+rVV10 left them after a search in PBEsol, and corrected for its size", "program": "VASP 6.6.1, with our DFT code for the band gap and the permittivities, and pydefect 0.10.1 for the correction", "known_error": "Only two deep acceptors' levels were checked, which were 0.06 and 0.13 eV deeper than measured."}, "notes": ["Only the nearest neighbours are listed, so longer bonds may be left out.", "A shallow level's depth isn't the hybrid's own, since the model takes its mass and permittivity from the study in r²SCAN."], "caution": "Some of these results are doubtful; see the notes after them.", "values": {"host_band_gap_eV": 0.47, "stable_charges": [0, -1], "transition_levels": [{"charges": "0/-1", "above_valence_band_eV": 0.04, "below_conduction_band_eV": 0.44, "kind": "shallow acceptor"}]}, "structure": {"cell": {"a": 4.275, "c": 52.262}, "sites": [["Cd", "3a", 0, 0, 0], ["In", "3a", 0, 0, 0.1996], ["In", "3a", 0, 0, 0.3983], ["In", "3a", 0, 0, 0.6003], ["In", "3a", 0, 0, 0.7988], ["As", "3a", 0, 0, 0.1489], ["As", "3a", 0, 0, 0.5496], ["As", "3a", 0, 0, 0.7481], ["As", "3a", 0, 0, 0.9504], ["S", "3a", 0, 0, 0.3504]], "relaxed_in": "r²SCAN+rVV10", "starting_structure": "a calculated one from the Materials Project"}, "ground_state": {"method": "r²SCAN+rVV10", "program": "our DFT code", "energy_above_hull_meV_per_atom": 13, "magnetic_order": "none"}, "notes_on_the_results": {"notes": ["Charges from +1 to −1 were calculated, in a supercell of 70 atoms whose images lie 11.3 Å apart. There, at one mean-value k-point, away from Γ, VASP relaxed twelve defect structures with PBEsol, and then, with r²SCAN+rVV10, the best at each charge that the defect held. A relaxation stops, often at its first step in the second functional, once it is predicted to gain under 4 meV more in the first or 8 meV in the second, and that gain is counted. One that runs out of steps may have up to 50 meV left. The size correction (after Kumagai and Oba) uses a static permittivity of 12.6 to 12.9 by axis, from our DFT code's perturbation theory with r²SCAN. That functional gives this crystal a direct gap of only 0.19 eV, so the permittivity is a rough one, from a coarse k-mesh that avoids the points of high symmetry. Of three sites it is on the one that is lowest at a charge of −1, by 0.19 and 0.63 eV in PBEsol. Its other charges were started only there, and on another site its levels may differ. Of the four sites that As has, only three were calculated.", "VASP then ran HSE06 on two of the defect's structures and on the perfect cell, with the atoms held. Those are the states that were stable in r²SCAN or might become so, and the hybrid hasn't tested any other charge. The valence-band top is the perfect cell's highest level, moved by r²SCAN's step from its k-point to the true top, and the gap of 0.5 eV is HSE06's by our DFT code.", "As the Fermi level rises through the gap, the defect's charge goes from 0 to −1. (0/−1) is shallow: no deeper state of its hole was found, and a hydrogen-like model with a calculated band mass of 0.44 free-electron masses binds it by roughly 0.036 eV. No positive state was found to be stable in the gap.", "Counting from the valence-band top, the study from r²SCAN+rVV10's energies, in the same gap, has (0/−1) shallow, about 0.036 eV from the valence-band top by a hydrogen-like model.", "At a charge of −1, it has 4 In at 2.21 to 2.25 Å, where As had 4 In at 2.61 to 2.65 Å.", "In HSE06 some of the charge is in a band at a charge of 0, so that state is left out.", "These further numbers aren't settled. A state at a charge of 0 isn't counted, since some of the charge is in a band. If it is counted, then by HSE06's own states, at 0 and −1, (0/−1) lies 0.04 eV inside the valence band. The energy of so spread a hole depends on the cell. At its one k-point, the perfect crystal's highest filled level lies 0.20 eV below the valence-band top, and the hole gains up to 0.07 eV by exchange with itself.", "The remaining notes are on the crystal's structure and ground state.", "In r²SCAN+rVV10, a gap as narrow as this crystal's is often half the real one, or less."]}, "run_times": {"this_property": ["Our DFT code, r²SCAN single point, 2 runs (10 atoms): 8 s (49 k-points) and 16 s (169 k-points) on 4 vCPUs (AMD EPYC).", "Our DFT code, r²SCAN single point with band energies, 4 runs (10 atoms, 100 k-points): from 12 s (bands at 8 k-points) to 32 s (bands at 55 k-points) on 4 vCPUs, summing to 70 s.", "Our DFT code, HSE06 single point (10 atoms, 64 k-points): 59 s on 16 vCPUs (AMD EPYC).", "Our DFT code, HSE06 single point with band energies (10 atoms, 64 k-points, bands at 3 k-points): 1.8 min on 16 vCPUs (AMD EPYC).", "Our DFT code, r²SCAN DFPT permittivity and Born charges with their ground state (10 atoms, 25 k-points): 3.0 min on 4 vCPUs (AMD EPYC 9R45).", "Our DFT code, r²SCAN DFPT Γ-point phonons with their ground state (10 atoms, 25 k-points): 42 min on 4 vCPUs (Intel Xeon 6975P-C).", "pydefect, finite-size charge corrections, 12 runs: 2 to 3 s each on 4 vCPUs (AMD EPYC), summing to 30 s.", "Its runs, timed or not, include those on the perfect crystal, and the semilocal search for the defect's structures."]}}